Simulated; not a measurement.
{"formula": "RbCdZrF7", "space_group": "Cmcm", "property": "refractive index and optical absorption", "method": {"name": "r²SCAN by independent particles, moved to HSE06's gap, without excitons, local fields, phonons or spin–orbit coupling", "program": "dft", "known_error": "In our tests on 54 crystals with direct gaps over 1.2 eV, it missed the refractive index measured below the gap by 3% on average, while Abbe numbers were about a quarter too high, and absorption near the edge was often only half the measured."}, "notes": ["The onsets rest on HSE06's gap, which is too narrow in such halides, and leave out excitons, which lower a real edge and so take back part of that error. In our tests on five, that gap lay from 1.5 eV under the measured edge of absorption to 0.3 above it.", "The remaining notes are on the crystal's structure and ground state.", "The gap of a halide in r²SCAN is typically 25 to 35% too narrow, by our tests."], "values": {"refractive_index_at_long_wavelengths": 1.49, "electronic_permittivity": 2.22, "refractive_index_at_589_nm": 1.5, "refractive_index_at_589_nm_by_polarisation": {"along a": 1.5, "along b": 1.5, "along c": 1.49}, "birefringence_at_long_wavelengths": 0.01, "birefringence_at_589_nm": 0.01, "abbe_number": 81, "onset_of_direct_absorption_at_1_per_μm_eV": 8.2, "onset_above_band_gap_eV": 0.66, "onset_of_direct_absorption_at_10_per_μm_eV": 8.8, "direct_absorption_at_589_nm_per_μm": 0, "efficiency_of_an_ideal_solar_cell_0.5_μm_thick_by_direct_absorption_percent": 0.0}, "structure": {"cell": {"a": 6.825, "b": 11.088, "c": 8.524}, "sites": [["Rb", "4a", 0, 0, 0], ["Cd", "4c", 0, 0.3082, 0.25], ["Zr", "4c", 0, 0.6939, 0.25], ["F", "4c", 0, 0.51, 0.25], ["F", "8f", 0, 0.2948, 0.5132], ["F", "8g", 0.1775, 0.8498, 0.25], ["F", "8g", 0.2047, 0.1419, 0.25]], "relaxed_in": "r²SCAN", "starting_structure": "a calculated one from the Materials Project"}, "ground_state": {"method": "r²SCAN", "program": "dft", "energy_above_hull_meV_per_atom": 2, "magnetic_order": "none"}, "notes_on_the_results": {"notes": ["Every transition is moved up by 1.42 eV, which makes the least direct gap 7.54 eV, as in HSE06. That is also its band gap.", "The transition across r²SCAN's least direct gap, at Γ, is weak: its Kane energy 2|p|²/m is 0.05 eV, as a mean over polarisations (0.14 along a, 0.00 along b and 0.00 along c). That is summed over the 2 transitions within about 0.03 eV of the lowest. The first transition at that point whose mean Kane energy is 1 eV or more lies 0.71 eV higher.", "Direct absorption that is under 1 per μm, but can still matter in a thick piece, begins at the least direct gap of 7.54 eV.", "Some polarisation reaches 1 per μm at 8.18 eV, and at 8.68 eV all of them do, a spread of 0.50 eV. By axis, it is first reached at 8.20 eV along a, 8.18 eV along b and 8.68 eV along c.", "Up to 15 eV, the mean ε₂, smoothed, has peaks of 2.7 at 9.4 eV, 2.8 at 9.9 eV and 2.6 at 11.4 eV."]}, "run_times": {"this_property": ["HSE06 single point with band energies (20 atoms, 3×3×3 k-mesh, bands at 5 k-points): 29 s on 16 vCPUs (AMD EPYC).", "r²SCAN single point with independent-particle optics, 2 runs (20 atoms, 60 k-points): 20 s (1 k-point for the optics, 55 empty bands) and 8.2 min (81 empty bands) on 4 vCPUs (AMD EPYC).", "Together these used 42 vCPU-minutes."]}}